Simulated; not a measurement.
{"formula": "Zr6InGa", "space_group": "P4/mmm", "property": "orbital make-up of the electronic states", "method": {"name": "r²SCAN, with Löwdin's projections of the states", "program": "our DFT code", "known_error": "In our tests on 61 crystals, our DFT code and VASP agreed within 0.05 eV on a centre and 1 point on a share nine times in ten, but another choice of orbitals often changes a share by 10 to 60% of itself, and typically moves a centre by 0.1 eV, or by 0.3 for an early metal's d and 0.7 for a metal's p."}, "notes": ["Our DFT code projects the states on free atoms' orbitals, made orthogonal by Löwdin's method, and our own script averages over energy, so counts and shares are approximate.", "A shell's centre is the mean energy of the middle 80% of its filled states, over all its element's atoms, and its marks are the means around their 10% and 90% points. Its count includes its share of the bonds, so a formally empty shell has one too.", "Energies are from the Fermi level, and states are counted down to −17 eV. A shell may have gaps between its marks, so its centre is a mean and needn't be a level. Weight in a distant band can pull a mark far out, and the centre too.", "Densities of states are of both spins, and are converged to about 5%, except beside narrow peaks and in dips. Those at the Fermi level are averaged over about 0.1 eV, so beside a steep edge they take in its tail.", "The rest of the states lies in shells that aren't named, such as most elements' outer s, or in no orbital, as between the atoms. Most metals' empty p shells aren't projected on, so their neighbours' counts and shares take in part of that weight.", "These states are calculated without spin–orbit coupling, which would split In 5p."], "values": {"filled_shells": {"Zr 4d": {"electrons_per_atom": 3.1, "centre_eV": -1.47, "lower_mark_eV": -3.6, "upper_mark_eV": -0.3}, "In 5s": {"electrons_per_atom": 1.1, "centre_eV": -6.32, "lower_mark_eV": -7.1, "upper_mark_eV": -4.7}, "In 5p": {"electrons_per_atom": 2.5, "centre_eV": -2.34, "lower_mark_eV": -3.8, "upper_mark_eV": -1.0}, "Ga 4s": {"electrons_per_atom": 1.1, "centre_eV": -6.75, "lower_mark_eV": -7.4, "upper_mark_eV": -5.2}, "Ga 4p": {"electrons_per_atom": 2.5, "centre_eV": -2.33, "lower_mark_eV": -3.7, "upper_mark_eV": -1.0}}, "states_at_the_fermi_level_per_eV_per_atom": 0.68, "mean_states_per_eV_per_atom_in_ranges_from_the_fermi_level": {"−1.5 to 0 eV": 0.92, "−0.3 to 0 eV": 0.91, "0 to 0.3 eV": 0.6, "0 to 1.5 eV": 0.86}, "shares_at_the_fermi_level_percent": {"Zr 4d": 82, "In 5p": 4, "Ga 4p": 4, "the rest": 9}, "states_at_the_fermi_level_per_eV_per_atom_of_its_element": {"Zr 4d": 0.75, "In 5s": 0.013, "In 5p": 0.22, "Ga 4s": 0.017, "Ga 4p": 0.2}}, "structure": {"cell": {"a": 4.407, "c": 8.808}, "sites": [["Zr", "1a", 0, 0, 0], ["Zr", "1b", 0, 0, 0.5], ["Zr", "4i", 0, 0.5, 0.258], ["In", "1c", 0.5, 0.5, 0], ["Ga", "1d", 0.5, 0.5, 0.5]], "relaxed_in": "r²SCAN", "starting_structure": "a calculated one from the Alexandria database"}, "ground_state": {"method": "r²SCAN", "program": "our DFT code", "energy_above_hull_meV_per_atom": 25, "magnetic_order": "none"}, "notes_on_the_results": {"notes": ["Within 1.5 eV of the Fermi level the density of states, per eV and atom and averaged over about 0.1 eV, is highest (1.69) at +0.60 eV. It stays above half of that from +0.28 to +0.93 eV. Within 1.5 eV of the Fermi level it is lowest (0.17) at +1.45 eV."]}, "run_times": {"this_property": ["Our DFT code, r²SCAN single point with density of states (8 atoms, 256 k-points, 1,800-point k-mesh for the density of states): 13 s on 16 vCPUs (AMD EPYC)."]}}